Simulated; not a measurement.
{"formula": "Ca2Al2O5", "space_group": "Fmmm", "property": "point defect", "of": {"defect": "interstitial H"}, "method": {"name": "HSE06 supercell at one k-point, with the atoms held where r²SCAN left them after a search in PBEsol, and corrected for its size", "program": "VASP 6.6.1, with our DFT code for the band gap and the permittivities, and pydefect 0.10.1 for the correction", "known_error": "Hydrogen's levels were 0.09 eV from measured ones on average in eight semiconductors, though in wide gaps it came out deep where a shallow state is also seen."}, "notes": ["Charges from +1 to −1 were calculated, in a supercell of 90 atoms whose images lie 11.0 Å apart. There, at one mean-value k-point, away from Γ, VASP relaxed eleven defect structures with PBEsol, and then, with r²SCAN, the best at each charge that the defect held. A relaxation stops, often at its first step in the second functional, once it is predicted to gain under 4 meV more in the first or 8 meV in the second, and that gain is counted. One that runs out of steps may have up to 50 meV left. The size correction (after Kumagai and Oba) uses a static permittivity of 9.8 to 11.7 by axis.", "Only its likeliest places were calculated, so a lower one may have been missed. Only the nearest neighbours are listed, so longer bonds may be left out.", "The remaining notes are on the crystal's structure and ground state.", "The crystal lies 28 meV per atom above another structure of this formula, a measured one (COD 9002389) in space group Ima2.", "The gap in r²SCAN is typically 20 to 30% too narrow, by our tests."], "caution": "Some of these results are doubtful; see the notes after them.", "values": {"host_band_gap_eV": 5.16, "stable_charges": [1, -1], "transition_levels": [{"charges": "+1/-1", "above_valence_band_eV": 3.03, "below_conduction_band_eV": 2.13}]}, "structure": {"cell": {"a": 7.439, "b": 7.616, "c": 14.447}, "sites": [["Ca", "16m", 0, 0.227, 0.1437], ["Al", "8d", 0.25, 0, 0.25], ["Al", "8g", 0.3232, 0, 0], ["O", "8f", 0.25, 0.25, 0.25], ["O", "8h", 0, 0.3356, 0], ["O", "8i", 0, 0, 0.2619], ["O", "16n", 0.2185, 0, 0.1082]], "relaxed_in": "r²SCAN", "starting_structure": "a calculated one from the Alexandria database"}, "ground_state": {"method": "r²SCAN", "program": "our DFT code", "energy_above_hull_meV_per_atom": 28, "magnetic_order": "none"}, "notes_on_the_results": {"notes": ["VASP then ran HSE06 on three of the defect's structures and on the perfect cell, with the atoms held. Those are the states that were stable in r²SCAN or might become so, and the hybrid hasn't tested any other charge. The valence-band top is the perfect cell's highest level, moved by r²SCAN's step from its k-point to the true top, and the gap of 5.2 eV is HSE06's by our DFT code.", "As the Fermi level rises through the gap, the defect's charge goes from +1 to −1. (+1/−1) lies 3.03 eV above the valence-band top and 2.13 eV below the conduction-band bottom. It takes more than one electron at once (negative U), and there the charge 0 lies 1.55 eV higher.", "Counting from the valence-band top, the study from r²SCAN's energies, in the same gap, has (+1/−1) at 2.92 eV.", "At a charge of +1, it has 1 O at 1.01 Å. At a charge of −1, it has 2 Al at 1.83 Å and 2 Ca at 2.72 Å.", "HSE06 often makes so wide a gap too narrow, by a few tenths of an eV or, in the widest, by over 2 eV, so levels may lie further from one edge or both than is given, and one just inside the true gap may be missed."]}, "run_times": {"this_property": ["Our DFT code, r²SCAN single point (18 atoms, 45 k-points): 8 s on 4 vCPUs (AMD EPYC).", "Our DFT code, HSE06 single point (18 atoms, 32 k-points): 25 s on 16 vCPUs (AMD EPYC).", "Our DFT code, r²SCAN single point with band energies (18 atoms, 96 k-points, bands at 4 k-points): 15 s on 4 vCPUs (AMD EPYC).", "Our DFT code, r²SCAN DFPT Γ-point phonons, permittivity and Born charges with their ground state (18 atoms, 45 k-points, further k-points of its own for the field's response): 24 s on 16 vCPUs (AMD EPYC).", "pydefect, finite-size charge corrections, 13 runs: 2 to 3 s each on 4 vCPUs (AMD EPYC), summing to 32 s.", "Its runs, timed or not, include those on the perfect crystal, and the semilocal search for the defect's structures."]}}